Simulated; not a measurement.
{"series": "Capture at the levels of Be_Ga–Ca_Ga in β-Ga₂O₃", "what_changes": "the charge", "about": "These values are gathered from the members' own records, and the series may have further members that aren't given here. A pair of members is compared in the methods that have both. The methods disagree on it if two put it in opposite orders, each by more than any stated margin, and it's otherwise too close to tell if one is within that margin. Signs are counted likewise. A percentage is null where the mean size is within the margin. Agreement between methods doesn't show that they're right.", "quantities": [{"quantity": "the level above the valence band, in eV", "methods_and_checks": ["DFT, in supercells of 120 to 224 sites, with the screened hybrid HSE06, r²SCAN with 1/ε∞ of exact exchange (DD-r²SCAN), the middle-range hybrid HISS and plain r²SCAN. Each has its own band edges and its own curves, along the line between the two charges' minima. A small v is a vacancy. HSE06's levels passed their lab check, missing 55 measured ones, mostly in Si, Ge and GaN, by 0.13 eV on average (10% of the gap), while HISS's and r²SCAN's failed it. HSE06's differences within a host missed by 0.14 eV, nearly their own mean size, its only three in oxides were about 0.4 eV too shallow, and no gate oxide or silicon nitride was checked."], "members": [{"member": "(+1/0)", "note": "It lies on site 1 of Ga's 2 kinds (4 O at a mean 1.84 Å in the crystal) and site 2 of Ga's 2 kinds (6 O at a mean 2.00 Å in the crystal). It's outside the gap in r²SCAN.", "HSE06": 0.56, "DD-r²SCAN": 1.34, "HISS": 1.17, "r²SCAN": -0.04}, {"member": "(0/-1)", "note": "It lies on site 1 of Ga's 2 kinds (4 O at a mean 1.84 Å in the crystal) and site 2 of Ga's 2 kinds (6 O at a mean 2.00 Å in the crystal). Its own record has further notes.", "HSE06": 1.57, "DD-r²SCAN": 2.01, "HISS": 2.09, "r²SCAN": 0.45}, {"member": "(-1/-2)", "note": "It lies on site 1 of Ga's 2 kinds (4 O at a mean 1.84 Å in the crystal) and site 2 of Ga's 2 kinds (6 O at a mean 2.00 Å in the crystal). Its own record has further notes.", "HSE06": 1.89, "DD-r²SCAN": 2.71, "HISS": 2.55, "r²SCAN": 1.1}], "agreement": {"margin": 0.03, "all methods": {"on_each_pair's_order": {"agree": 3, "disagree": 0}}, "DD-r²SCAN against HSE06": {"on_each_member's_sign": {"agree": 3, "disagree": 0}, "on_each_pair's_order": {"agree": 3, "disagree": 0}, "mean_difference": 0.68, "mean_absolute_difference_as_percent_of_the_mean_size": 50.7, "mean_absolute_difference_in_changes_between_members_as_percent_of_their_mean_size": 28.6}, "HISS against HSE06": {"on_each_member's_sign": {"agree": 3, "disagree": 0}, "on_each_pair's_order": {"agree": 3, "disagree": 0}, "mean_difference": 0.597, "mean_absolute_difference_as_percent_of_the_mean_size": 44.5, "mean_absolute_difference_in_changes_between_members_as_percent_of_their_mean_size": 10.5}, "r²SCAN against HSE06": {"on_each_pair's_order": {"agree": 3, "disagree": 0}, "mean_difference": -0.837, "mean_absolute_difference_as_percent_of_the_mean_size": 62.4, "mean_absolute_difference_in_changes_between_members_as_percent_of_their_mean_size": 39.1}}}, {"quantity": "the mean of the two charges' relaxation energies, in eV", "methods_and_checks": ["DFT, in supercells of 120 to 224 sites, with the screened hybrid HSE06, r²SCAN with 1/ε∞ of exact exchange (DD-r²SCAN), the middle-range hybrid HISS and plain r²SCAN. Each has its own band edges and its own curves, along the line between the two charges' minima. A small v is a vacancy. These missed their lab check: 20 in HSE06, mostly in GaN, were too large by 0.17 eV on average (53% of their mean), as an offset and not a factor, though changes within a host were good to 28%."], "members": [{"member": "(+1/0)", "note": "It lies on site 1 of Ga's 2 kinds (4 O at a mean 1.84 Å in the crystal) and site 2 of Ga's 2 kinds (6 O at a mean 2.00 Å in the crystal). HSE06's and r²SCAN's rest on an extended curve.", "HSE06": 1.15, "DD-r²SCAN": 1.35, "HISS": 1.43, "r²SCAN": 0.41}, {"member": "(0/-1)", "note": "It lies on site 1 of Ga's 2 kinds (4 O at a mean 1.84 Å in the crystal) and site 2 of Ga's 2 kinds (6 O at a mean 2.00 Å in the crystal). Its own record has further notes. HSE06's, DD-r²SCAN's, HISS's and r²SCAN's rest on an extended curve. In r²SCAN the relaxation energy of Be_Ga–Ca_Ga(0) is from a calculated point that the curves leave out, where the carrier has partly spread.", "HSE06": 3.52, "DD-r²SCAN": 3.94, "HISS": 4.33}, {"member": "(-1/-2)", "note": "It lies on site 1 of Ga's 2 kinds (4 O at a mean 1.84 Å in the crystal) and site 2 of Ga's 2 kinds (6 O at a mean 2.00 Å in the crystal). Its own record has further notes. r²SCAN's rests on an extended curve.", "HSE06": 1.38, "DD-r²SCAN": 1.54, "HISS": 1.6, "r²SCAN": 1.08}]}, {"quantity": "the classical barrier to capturing an electron, in eV, where the level is in the gap and the curves give one under 2.5", "methods_and_checks": ["DFT, in supercells of 120 to 224 sites, with the screened hybrid HSE06, r²SCAN with 1/ε∞ of exact exchange (DD-r²SCAN), the middle-range hybrid HISS and plain r²SCAN. Each has its own band edges and its own curves, along the line between the two charges' minima. A small v is a vacancy. These missed their lab check: half of 16 in HSE06 were 0.12 to 2.3 eV where the measured activation energy is under 0.09, so a high one doesn't show that the real capture is slow."], "members": [{"member": "(+1/0)", "note": "It lies on site 1 of Ga's 2 kinds (4 O at a mean 1.84 Å in the crystal) and site 2 of Ga's 2 kinds (6 O at a mean 2.00 Å in the crystal)."}, {"member": "(0/-1)", "note": "It lies on site 1 of Ga's 2 kinds (4 O at a mean 1.84 Å in the crystal) and site 2 of Ga's 2 kinds (6 O at a mean 2.00 Å in the crystal). Its own record has further notes. DD-r²SCAN's and r²SCAN's rest on an extended curve."}, {"member": "(-1/-2)", "note": "It lies on site 1 of Ga's 2 kinds (4 O at a mean 1.84 Å in the crystal) and site 2 of Ga's 2 kinds (6 O at a mean 2.00 Å in the crystal). Its own record has further notes.", "r²SCAN": 0.06}]}, {"quantity": "the classical barrier to capturing a hole, in eV, where the level is in the gap and the curves give one under 2.5", "methods_and_checks": ["DFT, in supercells of 120 to 224 sites, with the screened hybrid HSE06, r²SCAN with 1/ε∞ of exact exchange (DD-r²SCAN), the middle-range hybrid HISS and plain r²SCAN. Each has its own band edges and its own curves, along the line between the two charges' minima. A small v is a vacancy. These missed their lab check: half of 16 in HSE06 were 0.12 to 2.3 eV where the measured activation energy is under 0.09, so a high one doesn't show that the real capture is slow."], "members": [{"member": "(+1/0)", "note": "It lies on site 1 of Ga's 2 kinds (4 O at a mean 1.84 Å in the crystal) and site 2 of Ga's 2 kinds (6 O at a mean 2.00 Å in the crystal). HSE06's and DD-r²SCAN's rest on an extended curve.", "HSE06": 0.06, "DD-r²SCAN": 0.0, "HISS": 0.01}, {"member": "(0/-1)", "note": "It lies on site 1 of Ga's 2 kinds (4 O at a mean 1.84 Å in the crystal) and site 2 of Ga's 2 kinds (6 O at a mean 2.00 Å in the crystal). Its own record has further notes. r²SCAN's rests on an extended curve."}, {"member": "(-1/-2)", "note": "It lies on site 1 of Ga's 2 kinds (4 O at a mean 1.84 Å in the crystal) and site 2 of Ga's 2 kinds (6 O at a mean 2.00 Å in the crystal). Its own record has further notes. HSE06's, DD-r²SCAN's, HISS's and r²SCAN's rest on an extended curve.", "r²SCAN": 0.03}]}]}